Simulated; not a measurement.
{"formula": "TbPtSn", "space_group": "Pnma", "property": "electric field gradients and quadrupole couplings", "method": {"name": "r²SCAN", "program": "our DFT code", "known_error": "These runs use's own PAW data, which differ from the ground state's."}, "notes": ["The gradients are for atoms at rest. Vzz is the tensor's principal value of largest size.", "Spin–orbit coupling is left out, which can move the gradients at and beside Pt and Sn. In our tests it moved some heavy elements' by next to nothing, and Bi's in Bi₂Se₃ by over half.", "We haven't compared a gradient at Pt with measurement, so the known error doesn't cover it.", "In our tests on five metals of lanthanides with 4f in the core, each relaxed in both codes, our DFT code's and VASP's gradients at atoms other than the lanthanide and Pt differed by up to a quarter, and small ones and their asymmetries by more.", "The remaining notes are on the crystal's structure and ground state.", "A real form can lie above another if it is made at high pressure or temperature. DFT can also misrank two forms, as r²SCAN puts rutile above anatase, and hcp Co above bcc.", "Tb is calculated as trivalent, with its 4f electrons held in the core, so their moment and levels are left out. Its PAW file is pslibrary's, regenerated with an added f projector that was set by agreement with VASP.", "The ground state's values with spin–orbit coupling are our DFT code's without it, plus the changes that VASP finds in r²SCAN, since our DFT code can't add it with our PAW files that hold 4f electrons in the core."], "caution": "Some of these results are doubtful; see the notes after them.", "structure": {"cell": {"a": 7.228, "b": 4.545, "c": 7.994}, "sites": [["Tb", "4c", 0.0111, 0.25, 0.1957], ["Pt", "4c", 0.2837, 0.25, 0.9097], ["Sn", "4c", 0.1773, 0.25, 0.5846]], "relaxed_in": "r²SCAN", "starting_structure": "a calculated one from the Materials Project"}, "values": {"sites": {"Tb": {"Vzz_1e21_V_per_m2": null}, "Pt": {"Vzz_1e21_V_per_m2": 10.1, "asymmetry": 0.49, "Vzz_axis": "towards a neighbouring Sn"}, "Sn": {"Vzz_1e21_V_per_m2": 10.7, "asymmetry": 0.06}}}, "ground_state": {"method": "r²SCAN", "program": "our DFT code", "energy_above_hull_meV_per_atom": 21, "magnetic_order_without_4f_moments": "none"}, "notes_on_the_results": {"notes": ["In 10²¹ V/m², Vzz comes out as +2.9 (asymmetry 0.01) at Tb. That isn't given as a value, since the 4f electrons are frozen as a round shell, which leaves out their own gradient.", "By Löwdin's projections in our DFT code, Pt's d orbitals hold 9.02 electrons, and dxy + dx²−y² − (dxz + dyz)/2 − dz² is −0.03, with z along the axis of Vzz. These counts move charge from anions to cations, so they compare only between sites with like neighbours, and to about 0.03 electron. A positive imbalance makes Vzz more positive, but uneven p orbitals, which aren't counted, often outweigh it.", "The gradient at Pt is what is left of large parts that cancel.", "At Sn, a coarser mesh of k-points may change the gradient by up to a quarter, or by 0.04 × 10²¹ V/m² where it is small.", "The remaining notes are on the crystal's structure and ground state.", "The crystal lies 21 meV per atom above another structure of this formula, one from the Materials Project in space group P-62m."]}, "run_times": {"this_property": ["Our DFT code, r²SCAN single point with electric field gradients (12 atoms, 672 k-points): 1.7 min on 4 vCPUs (Intel Xeon).", "Our DFT code, r²SCAN single point with electric field gradients on a coarser k-mesh as a check (12 atoms, 320 k-points): 62 s on 4 vCPUs (Intel Xeon).", "Our DFT code, r²SCAN single point (12 atoms, 320 k-points): 50 s on 4 vCPUs (AMD EPYC).", "Together these used 14 vCPU-minutes."]}}